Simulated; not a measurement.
{"material": "Sm on ZnO(0001)", "family": "contacts to zinc oxide and gallium oxide", "design": {"semiconductor": "ZnO", "face": "(0001)", "contact": "Sm"}, "method": "Our DFT code. The contact is strained by up to 7% to fit the semiconductor's face, in up to eight orientations. For each, the learned potential PET-MAD searches where the two crystals end and how their outer atoms lie. Cells are ranked by its interface energy plus its energy for straining 1 nm of the contact. The lowest four, of those within 0.4 J/m² of the lowest, are relaxed in r²SCAN with PAW at 480 eV. Each alternates semiconductor and contact, with no vacuum and two interfaces, which are searched separately. Unless the face is polar, its barrier is the mean of the two. The electrostatic potential in the semiconductor's middle places the bulk's HSE06 band edges against r²SCAN's Fermi level, and the result is the mean over the cells. A cell's k-mesh is shifted to leave out the zone's centre and its other high-symmetry points, so that r²SCAN's narrow gap holds the Fermi level back less. VASP supplied the edges' small steps from the k-mesh to the true extrema, and the valence edge's rise by spin–orbit coupling.", "check_against_measurements": {"summary": "This method failed its comparison with measurements on such contacts. Against published electron barriers of 28 contacts on ZnO and β-Ga₂O₃, it was 0.57 eV off (root mean square), and 0.28 eV too low on average. The difference between two contacts was 0.75 eV off, which is worse than the 0.25 eV of predicting none, as it makes barriers vary with the metal far more than measured ones do. Compounds and interface energies are unchecked. That comparison came before the search was made to favour stoichiometric faces, and a rerun of most of its cases was still worse than predicting none. The calculated gaps of ZnO and β-Ga₂O₃ are only 2.50 and 4.19 eV, against a measured 3.35 (as quoted in Allen's thesis, University of Canterbury, 2008) and 4.88 (as quoted by Mock et al., Physical Review B 96, 245205, 2017), so hole barriers are probably too low. So these values are this method's, and aren't known to be a real contact's.", "properties": {}}, "known_limit": "Where our DFT code holds a lanthanide's 4f shell in the core, it uses pslibrary's PAW files with an added f projector. That projector was set by agreement with VASP, so a repeat in VASP isn't wholly independent.", "no_result": "1 of its 1 cells gave no result, as their electrons didn't reach self-consistency, their distances or energies were impossible, or their runs were lost.", "run_times": ["structure search with the learned potential PET-MAD (93 atoms): 417 s on 16 vCPUs (AMD EPYC).", "r²SCAN relaxation in our DFT code (93 atoms): 108 s on 16 vCPUs (AMD EPYC).", "r²SCAN single point in our DFT code (93 atoms): 1,011 s on 16 vCPUs (Intel Xeon)."]}